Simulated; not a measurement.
{"material": "A free film of antipolar orthorhombic (Pbca) ZrO2 with (100) faces, 6 layers of cations thick, at +1.5% biaxial strain, bare", "series": ["A free film of antipolar orthorhombic (Pbca) ZrO2 with (100) faces, 6 layers of cations thick, bare. What changes is the strain.", "A free film of ZrO2 with faces that come from the fluorite cube's {100}, 6 layers of cations thick, at +1.5% biaxial strain, bare. What changes is the phase and its face.", "A free film of a compound in the phase antipolar orthorhombic (Pbca) with (100) faces, 6 layers of cations thick, at +1.5% biaxial strain, bare. What changes is the compound."], "method": "Plane-wave PAW DFT in VASP 6.6.1, with static nuclei and a 600 eV cutoff, on a neutral periodic film of Zr12O24 with 14 Å of vacuum and a dipole correction. It was cut from the crystal's r²SCAN+rVV10 structure (indexed on a cell of 10.068, 5.263 and 5.085 Å at 90.0°, 90.0° and 90.0°), with a face of 5.162 × 5.342 Å at 90.0°. Energies are on a 2×2 k-mesh that is shifted off Γ. Levels are on a 2×2 one with Γ, which can miss a band's edge, and so are HSE06's energies, as differences from r²SCAN+rVV10's. One-shot HSE06 is HSE06's energy and levels on r²SCAN+rVV10's orbitals, without self-consistency. There is no vibrational energy, substrate or electrode. The learned potential PET-MAD, with an electrostatic term of ours, relaxed 178 arrangements of a face on 1 cut between the layers of cations, with the inside held, and then 22 whole films. It also relaxed 48 starts made from the forms that like films take at another thickness or strain, in a smaller cell or in a like compound. With steps from PET-MAD, r²SCAN+rVV10 relaxed 4 structures, and this is the lowest that keeps the phase. The others ended +0.13, -0.37 and -0.42 eV from it. No larger cell was searched, and no other phase unless this film or a like one fell into it. Every atom was free, with no symmetry. The other functionals' values are single points on that structure and on its crystal's. By our own marks, a film keeps its phase if at most a twentieth of its middle layers' bonds break, as few are new, and as vectors they lie within 0.35 Å of the crystal's on average. A bond that moves by over 1.2 Å counts as broken.", "known_errors": ["r²SCAN+rVV10's bare surface energies, as means over Wulff shapes, against 17 measured on oxides, nearly all by calorimetry on powders: 28% off on average (our mark is 25%), and 7 are too large in size; the changes between them are 79% off (mark 50%), and 37 of 49 go the right way. This missed our marks. The measurements disagree too: monoclinic ZrO2 has 3.45 J/m² by its heat of solution (Radha et al., 2009), and 1.93 by that of adsorbing water (Drazin and Castro, 2015).", "r²SCAN+rVV10's shifts of the outer atoms, against 18 from diffraction on TiO2, Al2O3, MgO and ZnO: 64% off on average (our mark is 40%), and 12 are too large in size; 16 of 18 have the right sign. This missed our marks.", "The crystals' ionisation energies in HSE06, one-shot or self-consistent, against 9 from photoemission on oxides and GaN: 7% off on average (our mark is 10%), and 3 are too large in size; the changes between them are 71% off (mark 50%), and 24 of 27 go the right way. This missed our marks.", "A search with twice the effort, from another seed, found a lower form, by over 0.02 J/m², in 0 of 40 bare films that keep their phase. The largest gain was 0.00 J/m², or 0% of their mean surface energy.", "The records give the forms so found, but a film with no such start may have missed as much.", "In PBEsol, Quantum ESPRESSO's energies for each area differ from VASP's by 1.1% on average, in 82 of our bare films.", "On average over the 319 of our bare ZrO2 films that had both, one-shot HSE06 differs from self-consistent HSE06 by 0.2% in the energy for each area, +0.05 eV (+0.6%) in the ionisation energy and +0.12 eV (+2.4%) in the gap."], "doubts": ["Some of these results are doubtful; see the notes after them."], "thickness_at_the_crystal's_density_nm": 1.49, "r²SCAN+rVV10_phase": "Of the 40 bonds that its middle has as cut, it has broken 0, and it has made 0 new. As vectors they lie 0.03 Å from the crystal's. The coordination there is 6.8. So it keeps its phase. It is only metastable, as another film that was found lies 0.42 eV a cell (35 meV per cation) lower in r²SCAN+rVV10, at the same lattice. Of the 40 bonds that that one's middle has as cut, it has broken 20, and it has made 6 new. As vectors they lie 0.96 Å from the crystal's. The coordination there is 5.8. So it has left its phase, as it was cut. Of the compound's crystals that we calculated, each turned and strained to fit, the nearest to its middle is tetragonal (P4₂/nmc), with the atoms a root-mean-square 0.25 Å off, and the next is cubic P-43m (the rhombohedral R3m phase before any strain), at 0.35 Å. That is no close fit.", "energies": {"about": "The film's energy over that of its crystal under the same strain, for the area of its two faces, so it's their mean.", "surface_energy_J_per_m2": {"r²SCAN+rVV10": 2.021, "r²SCAN": 1.786, "PBEsol": 1.631, "LDA": 1.845, "one-shot HSE06": 1.658, "HSE06": 1.654, "spread_as_percent_of_the_main_value": 19}, "the_compound's_usual_phase": "monoclinic (P2₁/c)", "the_film's_energy_over_that_phase's_crystal_meV_per_cation": {"r²SCAN+rVV10": 619.6, "r²SCAN": 565.8, "PBEsol": 533.2, "LDA": 598.0, "one-shot HSE06": 554.7, "HSE06": 554.2}, "its_own_crystal's_part_of_that_meV_per_cation": {"r²SCAN+rVV10": 40.0, "r²SCAN": 53.7, "PBEsol": 65.3, "LDA": 68.9, "one-shot HSE06": 79.2, "HSE06": 79.7}}, "r²SCAN+rVV10_stress": {"about": "The film's stress beyond its crystal's, as the mean of its two faces. It's positive where a face would shrink, and x is along the cell's first axis.", "surface_stress_N_per_m": {"xx": -2.77, "yy": 0.0, "xy": 0.0}, "the_crystal's_own_GPa": {"xx": 5.73, "yy": 6.16, "xy": 0.01}}, "levels_eV": {"the_top's_vacuum_over_the_bottom's": {"r²SCAN+rVV10": 0.0, "r²SCAN": 0.0, "PBEsol": 0.0, "LDA": 0.0, "HSE06": 0.0}, "about_the_edges": "Against the vacuum beside each face. The film's own edges are its last filled and first empty levels, wherever in the film they lie. The crystal's edges are those of the bulk, placed by the mean potential at the middle layers' cations, so they leave out surface states and confinement.", "the_film's_own_edges": {"r²SCAN+rVV10": {"top": {"ionisation_energy": 7.4, "electron_affinity": 3.47}, "bottom": {"ionisation_energy": 7.4, "electron_affinity": 3.47}, "gap": 3.93}, "one-shot HSE06": {"top": {"ionisation_energy": 8.14, "electron_affinity": 3.0}, "bottom": {"ionisation_energy": 8.14, "electron_affinity": 3.0}, "gap": 5.14}, "HSE06": {"top": {"ionisation_energy": 8.12, "electron_affinity": 3.11}, "bottom": {"ionisation_energy": 8.12, "electron_affinity": 3.11}, "gap": 5.01}}, "the_crystal's_edges": {"r²SCAN+rVV10": {"top": {"ionisation_energy": 7.87, "electron_affinity": 3.59}, "bottom": {"ionisation_energy": 7.86, "electron_affinity": 3.59}, "gap": 4.28}, "one-shot HSE06": {"top": {"ionisation_energy": 8.62, "electron_affinity": 3.12}, "bottom": {"ionisation_energy": 8.62, "electron_affinity": 3.12}, "gap": 5.5}, "HSE06": {"top": {"ionisation_energy": 8.63, "electron_affinity": 3.24}, "bottom": {"ionisation_energy": 8.63, "electron_affinity": 3.24}, "gap": 5.39}}}, "r²SCAN+rVV10_structure": {"about": "Coordinations are Hoppe's effective ones, with their weighted bond lengths. An anion's charge is Bader's, with its hydrogens'. A face's anions are those down to 1.2 Å under its outer layer of cations.", "space_group_within_0.05_A": "P2_1/c", "its_cut_leaves_two_like_faces": true, "the_crystal": {"coordination": 6.8, "bond_A": 2.161, "bader_charge_e": 2.68, "anions": ["8 O on 3 cations at 2.13 Å, -1.33 e", "8 O on 4 cations at 2.20 Å, -1.35 e"]}, "layers_of_cations_from_the_top": {"coordination": [5.3, 6.8, 6.8, 6.8, 6.8, 5.3], "bond_A": [2.088, 2.158, 2.164, 2.164, 2.158, 2.088], "bader_charge_e": [2.58, 2.67, 2.68, 2.68, 2.67, 2.58]}, "spacings_between_them_A": [2.229, 2.692, 2.278, 2.692, 2.229], "their_changes_from_the_crystal's_percent": [-2.3, 0.2, -0.2, 0.2, -2.3], "each_face's_anions_and_any_foreign_ones_inside": {"top": ["2 O on 2 cations at 1.98 Å, -1.22 e", "2 O on 4 cations at 2.25 Å, -1.38 e"], "bottom": ["2 O on 2 cations at 1.98 Å, -1.22 e", "2 O on 4 cations at 2.25 Å, -1.38 e"]}, "cell_A": [[5.162, 0.0, 0.0], [0.0, 5.342, 0.0], [0.0, 0.0, 28.1]], "fractional_positions": {"O": "0.5785 0.3309 0.7515; 0.0786 0.1677 0.7515; 0.5058 0.7702 0.6875; 0.0058 0.7285 0.6875; 0.4940 0.2454 0.6649; 0.9940 0.2533 0.6649; 0.8726 0.8723 0.6027; 0.3726 0.6264 0.6027; 0.3673 0.1229 0.5738; 0.8673 0.3756 0.5737; 0.0004 0.7620 0.5085; 0.5004 0.7363 0.5085; 0.4981 0.2620 0.4915; 0.9981 0.2363 0.4915; 0.1310 0.6229 0.4262; 0.6311 0.8755 0.4262; 0.6256 0.3722 0.3973; 0.1257 0.1263 0.3973; 0.0043 0.7453 0.3351; 0.5043 0.7532 0.3351; 0.9924 0.2702 0.3125; 0.4924 0.2285 0.3125; 0.9197 0.8310 0.2485; 0.4197 0.6678 0.2485", "Zr": "0.2618 0.4311 0.7157; 0.7618 0.0676 0.7157; 0.2491 0.9533 0.6363; 0.7491 0.5453 0.6363; 0.2455 0.4600 0.5405; 0.7455 0.0381 0.5405; 0.7529 0.5382 0.4595; 0.2529 0.9601 0.4595; 0.7492 0.0454 0.3637; 0.2492 0.4533 0.3637; 0.2365 0.9311 0.2843; 0.7365 0.5676 0.2843"}}, "notes_on_the_results": {"doubts": ["Any faces with which it leaves its phase are passed over, so its faces needn't be those that it has at other thicknesses.", "No barrier towards the lower film was calculated, so this one may only rest on a shoulder on the way there."]}, "run_times": ["a crystal's r²SCAN+rVV10 relaxation in VASP, with steps from PET-MAD, 11 runs (12 to 24 atoms): 274 to 1,537 s each on 16 vCPUs (AMD EPYC, Intel Xeon).", "a search of the faces with the learned potential PET-MAD, 2 runs (36 atoms): 131 to 168 s each on 16 vCPUs (AMD EPYC).", "a film's r²SCAN+rVV10 relaxation in VASP, with steps from PET-MAD, 4 runs (36 atoms): 686 to 1,055 s each on 16 vCPUs (AMD EPYC, Intel Xeon).", "relaxations with the learned potential PET-MAD, 6 runs (36 atoms): 47 to 98 s each on 8 vCPUs (AMD EPYC, Intel Xeon).", "a film's single points in VASP, in r²SCAN+rVV10, r²SCAN, PBEsol and the LDA, with Bader's charges by critic2 (36 atoms): 659 s on 16 vCPUs (Intel Xeon).", "a film's one-shot HSE06 single point in VASP, after one in r²SCAN+rVV10 (36 atoms): 457 s on 16 vCPUs (AMD EPYC).", "a film's HSE06 single point in VASP, after one in r²SCAN+rVV10 (36 atoms): 1,707 s on 32 vCPUs (Intel Xeon).", "a crystal's single points in VASP, in r²SCAN+rVV10, r²SCAN, PBEsol and the LDA, with Bader's charges by critic2, 2 runs (24 atoms): 308 to 333 s each on 8 vCPUs (AMD EPYC, Intel Xeon).", "a crystal's one-shot HSE06 single point in VASP, after one in r²SCAN+rVV10, 3 runs (24 atoms): 131 to 330 s each on 16 vCPUs (AMD EPYC).", "a crystal's HSE06 single point in VASP, after one in r²SCAN+rVV10, 4 runs (12 to 24 atoms): 1,148 to 4,087 s each on 32 vCPUs (AMD EPYC).", "a crystal's single points in VASP, in r²SCAN+rVV10, r²SCAN, PBEsol and the LDA, with Bader's charges by critic2, 2 runs (12 to 24 atoms): 179 to 523 s each on 16 vCPUs (AMD EPYC).", "a crystal's one-shot HSE06 single point in VASP, after one in r²SCAN+rVV10 (12 atoms): 197 s on 8 vCPUs (AMD EPYC).", "a crystal's r²SCAN+rVV10 relaxation in VASP, with steps from PET-MAD, 2 runs (12 atoms): 330 to 446 s each on 8 vCPUs (Intel Xeon)."]}